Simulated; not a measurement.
{"formula": "Sc3HgO", "space_group": "Pm-3m", "property": "Bader charges", "method": {"name": "r²SCAN, with Bader's analysis of the density", "program": "our DFT code", "known_error": "In our tests on over 100 crystals, our DFT code's and VASP's mean charges of an element differed by 0.01 e in the median, and by about 0.3 e at most, in perchlorates, where our DFT code's match a calculation with all the electrons."}, "notes": ["A Bader charge is not an oxidation state: in a salt it's usually smaller, and in an alloy it also counts how the atoms share the space.", "Our own script averages the atoms' charges, and gives any maximum of the density on a bond between two like atoms of a non-metal or metalloid to those atoms.", "Electrons between the atoms, as in an electride, count as an atom's unless the density has a maximum there.", "The values leave out spin–orbit coupling."], "values": {"mean_charges_e": {"Sc": 1.45, "Hg": -2.73, "O": -1.61}, "mean_basin_volumes_Å3": {"Sc": 11.8, "Hg": 37.5, "O": 12.0}}, "structure": {"cell": {"a": 4.397}, "sites": [["Sc", "3c", 0, 0.5, 0.5], ["Hg", "1a", 0, 0, 0], ["O", "1b", 0.5, 0.5, 0.5]], "relaxed_in": "r²SCAN", "starting_structure": "a calculated one from the Open Quantum Materials Database"}, "ground_state": {"method": "r²SCAN", "program": "our DFT code", "energy_above_hull_meV_per_atom": 0, "magnetic_order": "none"}, "run_times": {"this_property": ["Our DFT code, r²SCAN single point with Bader charges (5 atoms, 11×11×11 k-mesh): 7 s on 4 vCPUs (Intel Xeon)."]}}